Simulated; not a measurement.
{"formula": "Ti5Sn4", "space_group": "P6_3/mcm", "property": "relaxed structure and formation energy", "method": {"name": "r²SCAN", "program": "dft", "known_error": "On alloys and other crystals with few anions or none in our tests, it missed measured formation enthalpies by 0.05 eV per atom and volumes by 1.5% on average. Its competing phases and elements may have used any of our builds. Put on one zero, their energies agreed within 0.13 meV per atom in nine of ten, but about one magnetic run in fifty ended in another state."}, "notes": ["A learned potential took the relaxation's first steps, and DFT finished it. No distortion of lower symmetry was looked for, except any that an order of spins or orbitals brings, so the crystal may be unstable against one.", "The values with spin–orbit coupling rest on a further run, with no atom moved and the spins started along c. All the others leave it out.", "The hull is built from a list of measured and predicted phases of these elements, in the same method. Most of those were relaxed by a learned potential and then loosely by DFT, which in a few left the potential's cell as it was.", "In our tests the cohesive energies of 22 transition metals missed by 0.4 eV per atom on average, and a compound carries its elements' errors in proportion.", "The states at the Fermi level are averaged over about 0.1 eV.", "A label such as Ti1 counts that element's sites, in the structure's order.", "The formation energy is relative to ω-Ti (lower in r²SCAN than its usual form) and grey Sn.", "r²SCAN puts grey tin, the reference for Sn, about 0.1 eV per atom too far below white tin, the metal (against the real difference in Mehl et al., arXiv:2010.07168). So a metal's formation energy can be about 0.1 eV too high for each Sn atom, as our fit to measured intermetallics also finds, with a wide scatter. That changes its energy above the hull only where elemental Sn is a competing phase."], "caution": "Some of these results are doubtful; see the notes after them.", "structure": {"cell": {"a": 8.352, "c": 5.674}, "sites": [["Ti", "4d", "1/3", "2/3", 0], ["Ti", "6g", 0.2823, 0, 0.25], ["Sn", "2b", 0, 0, 0], ["Sn", "6g", 0.6129, 0, 0.25]], "relaxed_in": "r²SCAN", "before_relaxation": {"source": "a calculated one from the Open Quantum Materials Database", "space_group": "P6_3/mcm", "cell": {"a": 8.368, "c": 5.665}, "sites": [["Ti", "4d", "1/3", "2/3", 0], ["Ti", "6g", 0.2834, 0, 0.25], ["Sn", "2b", 0, 0, 0], ["Sn", "6g", 0.6134, 0, 0.25]]}}, "values": {"formation_energy_eV_per_atom": -0.378, "energy_above_hull_meV_per_atom": 18, "cohesive_energy_eV_per_atom": 4.43, "band_gap_eV": 0.0, "states_at_fermi_level_per_eV_per_atom": 0.47, "unenhanced_sommerfeld_coefficient_mJ_per_K2_per_mol_of_atoms": 1.12, "density_g_per_cm3": 6.92, "volume_Å3_per_atom": 19.04, "magnetic_order": "ferromagnetic", "kind_of_order_is_decided_in_this_method": false, "net_moment_μB_per_formula_unit": 0.85, "formation_energy_with_spin_orbit_eV_per_atom": -0.379, "band_gap_with_spin_orbit_eV": 0.0, "states_at_fermi_level_with_spin_orbit_per_eV_per_atom": 0.47, "dimensions_of_bonding": 3, "is_polar": false, "nearest_neighbours_Å": {"Ti–Sn": 2.75, "Ti–Ti": 2.84}, "neighbours": {"Ti1": "8 Ti (2 at 2.84 and 6 at 3.34 Å) and 6 Sn at 2.95 Å", "Ti2": "7 Sn at 2.75 to 2.97 Å and 4 Ti at 3.34 Å", "Sn1": "6 Ti at 2.75 Å and 2 Sn at 2.84 Å", "Sn2": "9 Ti at 2.76 to 2.97 Å"}, "lowest_mixture_of_other_formulas": [{"formula": "Ti6Sn5", "space_group": "P6_3/mmc", "share_of_atoms": 0.873, "formation_energy_eV_per_atom": -0.397, "structure_is_from": "the Materials Project"}, {"formula": "Ti5Sn3", "space_group": "P6_3/mcm", "share_of_atoms": 0.127, "formation_energy_eV_per_atom": -0.388, "structure_is_from": "the Materials Project"}], "energy_above_that_mixture_meV_per_atom": 18}, "notes_on_the_results": {"notes": ["Another state ties with parallel spins, which are shown by convention.", "Learned potentials relaxed some other structures of this formula and put them higher, and DFT didn't calculate them, so one may still be lower. The nearest are in space groups Pnma and P4_12_12, and are estimated to lie about 35 and 45 meV per atom higher.", "The relaxed crystal is itself among the listed phases, one built by analogy with a form of Hf₅Sn₄.", "The magnetic order is undecided, since the lowest states are too close to rank with confidence. DFT often gives a metal weak moments that the real one lacks, so this one's may not be real."]}, "run_times": {"relaxation_and_ground_state": ["The learned potential PET-MAD, first guess at the structure, which DFT may not use (18 atoms): 11 s on 4 vCPUs (Intel Xeon).", "r²SCAN single point, 16 runs: from 18 s (18 atoms, 150 k-points, light settings) to 6.2 min (36 atoms, 108 k-points, spin-polarised, light settings) on 4 vCPUs, summing to 32 min.", "r²SCAN relaxation (18 atoms, 175 k-points, spin-polarised, 5 steps): 45 s on 4 vCPUs (AMD EPYC 9R45).", "r²SCAN relaxation (36 atoms, 100 k-points, spin-polarised, 5 steps): 2.1 min on 16 vCPUs (Intel Xeon).", "r²SCAN single point, 2 runs (18 atoms, 150 k-points, spin-polarised, light settings): 93 s to 2.3 min each on 4 vCPUs.", "r²SCAN single point, 2 runs (36 atoms, 108 k-points, spin-polarised, light settings): 2.4 min each on 16 vCPUs (AMD EPYC).", "r²SCAN single point (36 atoms, 180 k-points, spin-polarised): 36 s on one H100 GPU.", "r²SCAN single point with band energies (18 atoms, 360 k-points, bands at 78 k-points, spin-polarised): 50 s on 16 vCPUs (Intel Xeon).", "r²SCAN single point with density of states (18 atoms, 80 k-points, 640-point k-mesh for the density of states, spin-polarised): 58 s on 4 vCPUs (Intel Xeon 6975P-C).", "r²SCAN+SOC single point with density of states, 2 runs (18 atoms, 80 k-points, 640-point k-mesh for the density of states): 3.5 to 6.6 min each on 4 vCPUs (Intel Xeon).", "Together these used 5.2 vCPU-hours and 36 s of an H100."]}}